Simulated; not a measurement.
{"material": "amorphous Ta₄₄W₃₃Nb₂₃ oxide", "family": "optical oxide films and glasses", "design": {"base": "Ta", "second": "Nb", "second_percent": 23, "third": "W", "third_percent": 33, "fourth": null, "fourth_percent": 0}, "nominal_atomic_percent": {"Nb": 6.28, "O": 72.71, "Ta": 12.01, "W": 9.0}, "method": "One cell of this glass, which learned potentials quenched from the melt and DFT then relaxed. One cell's values scatter about the glass's. Springs kept the hot anions from pairing. So fast a quench leaves more disorder than a real glass has, and the composition may really crystallise or unmix. VASP then calculated the cells in r²SCAN+rVV10 at one k-point, without spin. A cell counts as relaxed if no force is over 0.15 eV/Å. A learned potential proposes how the ions follow a strain or a field, and directions in which it slides are pinned. That can leave one cell's modulus a fifth too high. The moduli are Voigt's averages, an upper bound. Neighbours are counted within 1.32 times the cation's usual distance to its three nearest anions, and their means are over the cations. The mean bond length averages each kind of bond's median. The formation energy is from the elements' crystals and molecules, whose runs had their own cutoff and k-meshes, with no correction. The electrons' responses are plain r²SCAN's. The spectrum is of independent electrons on a finer mesh, with the empty bands raised by HSE06's shift. Tauc's line is fitted where α is 30,000 to 200,000 per cm, and no gap is given where it ends well below the cells' lowest transitions. The index is at 633 nm, from ε∞ in a finite field, with that spectrum's dispersion.", "check_against_measurements": {"summary": "Against measurements on dense films and bulk glasses of oxides and oxynitrides, this method's mean error, and its root-mean-square error in a change, were: density 1% low and 5% (45 cases); Young's modulus 18% low and 21% (29 cases); index 1% high and 3% (34 cases); dielectric constant κ 3% low and 37% (76 cases); Tauc gap 13% low and 23% (31 cases, and 1 with no value). Over amorphous materials of all sorts, they were 1% high and 2% for 50 bond lengths, and 1% high and 13% for 53 coordination numbers. No formation energy or thermal conductivity was compared.", "properties": {"density": {"bar": "met", "least_change_taken_as_resolved": "12%"}, "Young's modulus": {"bar": "missed, with an error in a change of 21% (23% among films), against a bar of 11% and 64% for predicting no change", "least_change_taken_as_resolved": "26%"}, "refractive index": {"bar": "missed, with an error in a change of 4.1% among films, against a bar of 3.5% and 19% for predicting no change", "least_change_taken_as_resolved": "7%"}, "dielectric constant κ": {"bar": "missed, with an error in a change of 37% (45% among films), against a bar of 15% and 90% for predicting no change", "least_change_taken_as_resolved": "57%"}, "Tauc gap": {"bar": "missed, with an error in a change of 23%, against a bar of 9% and 39% for predicting no change", "least_change_taken_as_resolved": "26%"}, "mean bond length": {"bar": "missed, with an error in a change of 2.7% among films, against a bar of 2% and 22% for predicting no change", "least_change_taken_as_resolved": "4%"}, "mean coordination number": {"bar": "missed, with an error in a change of 13% (15% among films), against a bar of 10% and 69% for predicting no change", "least_change_taken_as_resolved": "17%"}}}, "atoms_in_the_cell": {"Nb": 6, "O": 72, "Ta": 12, "W": 9}, "density_g_per_cm3": 5.503, "youngs_modulus_gpa": 52.464, "mean_coordination": 5.444, "mean_bond_length_angstrom": 1.918, "formation_energy_ev_per_atom": -2.647, "bulk_modulus_gpa": 37.995, "shear_modulus_gpa": 20.657, "failures": [], "structure_from_the_learned_potential": {"cubic_cell_side_angstrom": 11.934, "positions_angstrom": {"Nb": [[7.01, 0.24, 7.454], [0.68, 5.057, 11.037], [3.642, 11.362, 8.05], [6.907, 11.423, 0.465], [6.016, 2.956, 1.406], [1.977, 7.756, 1.78]], "O": [[0.835, 9.122, 2.376], [3.681, 0.259, 3.554], [6.862, 10.594, 10.656], [9.688, 10.641, 9.843], [10.846, 5.451, 11.111], [6.589, 4.174, 0.354], [4.042, 3.476, 1.373], [1.878, 6.315, 10.175], [5.143, 2.138, 5.226], [6.244, 1.234, 0.452], [7.324, 8.371, 9.657], [5.317, 10.596, 1.121], [0.564, 10.928, 11.85], [2.45, 8.395, 11.927], [4.437, 9.697, 7.581], [5.353, 2.642, 10.106], [0.592, 3.643, 9.852], [8.086, 5.543, 3.34], [10.637, 10.749, 1.799], [10.09, 3.858, 7.435], [8.183, 1.692, 6.5], [3.369, 6.168, 0.859], [2.764, 9.929, 4.269], [11.608, 0.81, 9.821], [10.026, 8.203, 1.882], [4.634, 8.177, 10.26], [9.242, 3.717, 4.681], [9.687, 7.316, 4.782], [0.402, 6.956, 0.591], [2.223, 1.194, 11.052], [8.332, 2.968, 2.036], [1.43, 4.329, 0.638], [6.778, 11.816, 5.549], [5.334, 0.691, 7.895], [1.782, 3.297, 3.078], [2.035, 10.915, 9.277], [3.649, 8.482, 2.386], [6.031, 4.949, 5.89], [10.994, 1.708, 4.821], [8.347, 6.41, 7.619], [7.751, 8.485, 2.971], [8.249, 9.643, 0.498], [4.574, 10.94, 9.651], [3.54, 3.718, 8.204], [0.776, 3.331, 7.291], [9.752, 7.874, 11.085], [6.915, 7.252, 5.487], [3.877, 5.02, 3.465], [7.006, 10.401, 7.96], [1.809, 1.57, 5.207], [4.372, 5.323, 10.483], [10.765, 1.438, 7.487], [8.723, 0.471, 11.748], [6.21, 1.185, 3.035], [3.255, 3.912, 5.636], [6.015, 3.73, 3.192], [6.307, 4.791, 8.394], [2.514, 11.037, 1.629], [9.471, 10.146, 4.136], [5.735, 7.535, 7.918], [9.884, 2.578, 9.977], [7.881, 11.267, 2.206], [9.919, 5.386, 1.647], [0.848, 11.723, 3.847], [1.868, 10.874, 6.69], [11.036, 3.254, 2.848], [1.716, 6.133, 2.709], [2.704, 1.207, 7.894], [8.062, 0.819, 8.986], [0.328, 1.077, 1.899], [5.473, 10.511, 3.807], [4.023, 11.812, 5.939]], "Ta": [[4.063, 10.325, 2.544], [0.481, 1.879, 3.582], [3.402, 7.012, 11.075], [9.756, 2.479, 6.107], [9.485, 0.658, 10.136], [2.386, 2.683, 6.796], [10.49, 6.915, 0.623], [5.665, 9.409, 9.119], [11.17, 2.878, 8.635], [0.637, 11.036, 1.915], [8.582, 9.308, 10.623], [4.973, 3.961, 4.75]], "W": [[9.406, 4.05, 2.847], [1.176, 11.924, 10.479], [4.896, 4.071, 9.31], [9.128, 9.932, 2.48], [8.129, 7.16, 4.129], [2.736, 4.553, 2.119], [6.716, 6.28, 7.177], [5.464, 0.409, 4.394], [2.375, 11.433, 5.1]]}}, "structure_relaxed_by_dft": {"cubic_cell_side_angstrom": 11.865, "positions_angstrom": {"Nb": [[6.965, 0.29, 7.423], [0.694, 5.051, 10.975], [3.654, 11.303, 8.05], [6.889, 11.339, 0.485], [5.982, 2.934, 1.396], [1.939, 7.693, 1.784]], "O": [[0.811, 9.059, 2.369], [3.643, 0.247, 3.514], [6.834, 10.486, 10.583], [9.692, 10.635, 9.738], [10.776, 5.412, 10.965], [6.563, 4.176, 0.374], [4.012, 3.428, 1.365], [1.888, 6.294, 10.093], [5.014, 2.114, 5.193], [6.234, 1.212, 0.448], [7.356, 8.317, 9.534], [5.302, 10.513, 1.128], [0.534, 10.893, 11.75], [2.414, 8.35, 11.859], [4.369, 9.616, 7.579], [5.364, 2.586, 10.114], [0.656, 3.632, 9.791], [8.006, 5.505, 3.266], [10.585, 10.687, 1.776], [10.037, 3.898, 7.407], [8.071, 1.778, 6.475], [3.329, 6.113, 0.868], [2.735, 9.854, 4.231], [11.589, 0.91, 9.756], [9.954, 8.119, 1.857], [4.658, 8.147, 10.25], [9.183, 3.744, 4.647], [9.623, 7.24, 4.746], [0.398, 6.872, 0.572], [2.304, 1.177, 11.001], [8.253, 2.882, 2.032], [1.399, 4.264, 0.646], [6.746, 11.785, 5.519], [5.293, 0.762, 7.86], [1.784, 3.255, 3.082], [2.039, 10.818, 9.229], [3.629, 8.384, 2.381], [6.01, 4.876, 5.897], [10.939, 1.743, 4.836], [8.33, 6.384, 7.551], [7.676, 8.451, 2.938], [8.246, 9.605, 0.487], [4.6, 10.911, 9.62], [3.588, 3.639, 8.141], [0.763, 3.31, 7.24], [9.735, 7.864, 10.975], [6.851, 7.194, 5.456], [3.861, 5.03, 3.425], [6.95, 10.365, 7.886], [1.81, 1.537, 5.187], [4.346, 5.264, 10.442], [10.632, 1.45, 7.492], [8.708, 0.465, 11.698], [6.162, 1.187, 3.011], [3.174, 3.942, 5.584], [5.966, 3.707, 3.181], [6.334, 4.747, 8.405], [2.518, 10.965, 1.56], [9.442, 10.063, 4.132], [5.687, 7.476, 7.894], [9.815, 2.636, 9.966], [7.836, 11.201, 2.224], [9.815, 5.316, 1.566], [0.821, 11.653, 3.805], [1.747, 10.768, 6.634], [10.958, 3.209, 2.808], [1.656, 6.072, 2.717], [2.636, 1.163, 7.855], [7.999, 0.847, 8.961], [0.335, 1.083, 1.844], [5.437, 10.43, 3.802], [3.983, 11.693, 5.927]], "Ta": [[4.021, 10.234, 2.537], [0.472, 1.867, 3.553], [3.395, 6.978, 11.018], [9.677, 2.522, 6.097], [9.454, 0.702, 10.081], [2.38, 2.676, 6.762], [10.41, 6.85, 0.565], [5.68, 9.333, 9.073], [11.109, 2.899, 8.621], [0.648, 10.989, 1.884], [8.576, 9.305, 10.519], [4.913, 3.954, 4.727]], "W": [[9.324, 4.007, 2.802], [1.204, 0.023, 10.402], [4.913, 4.01, 9.293], [9.092, 9.857, 2.469], [8.06, 7.112, 4.087], [2.708, 4.527, 2.095], [6.687, 6.223, 7.151], [5.411, 0.4, 4.366], [2.327, 11.355, 5.098]]}}, "run_times": ["melt and quench on the learned potential PET-MAD-S 1.6 (with VASP's single points, to correct its pressure), 6 runs (99 atoms): 6,973 to 14,749 s each on 4 vCPUs (AMD EPYC).", "r²SCAN+rVV10 relaxation in VASP, 6 runs (99 atoms): 813 to 7,604 s each on 16 vCPUs (AMD EPYC, Intel Xeon).", "r²SCAN response to a field in VASP, 4 runs (99 atoms): 3,031 to 4,730 s each on 16 vCPUs (AMD EPYC, Intel Xeon).", "r²SCAN+rVV10 force constants in VASP, 4 runs (99 atoms): 703 to 1,380 s each on 16 vCPUs (AMD EPYC, Intel Xeon).", "r²SCAN+rVV10 elastic constants in VASP, 5 runs (99 atoms): 1,314 to 3,713 s each on 16 vCPUs (AMD EPYC, Intel Xeon).", "HSE06 levels in VASP, 4 runs (99 atoms): 272 to 369 s each on 16 vCPUs (AMD EPYC, Intel Xeon).", "r²SCAN optical spectrum in VASP, 4 runs (99 atoms): 906 to 1,223 s each on 16 vCPUs (AMD EPYC).", "r²SCAN+rVV10 elastic constants in VASP, with no result: 2,457 s on 16 vCPUs (AMD EPYC).", "r²SCAN response to a field in VASP (again, by damped steps, as the Born charges had missed their sum rule) (99 atoms): 6,957 s on 16 vCPUs (AMD EPYC)."]}